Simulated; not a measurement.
{"formula": "Y3CoNi", "space_group": "C2/m", "property": "relaxed structure and formation energy", "method": {"name": "r²SCAN", "program": "dft", "known_error": "On magnetic metals in our tests, it missed measured formation enthalpies by 0.08 eV per atom and volumes by 2% on average. Its competing phases and elements may have used any of our builds. Put on one zero, their energies agreed within 0.13 meV per atom in nine of ten, but about one magnetic run in fifty ended in another state."}, "notes": ["A learned potential took the relaxation's first steps, and DFT finished it. No distortion of lower symmetry was looked for, except any that an order of spins or orbitals brings, so the crystal may be unstable against one.", "The hull is built from a list of measured and predicted phases of these elements, in the same method. Most of those were relaxed by a learned potential and then loosely by DFT, which in a few left the potential's cell as it was.", "In our tests the cohesive energies of 22 transition metals missed by 0.4 eV per atom on average, and a compound carries its elements' errors in proportion.", "The states at the Fermi level are averaged over about 0.1 eV.", "A label such as Y1 counts that element's sites, in the structure's order.", "The formation energy is relative to hcp Y (ferromagnetic in r²SCAN, unlike the real metal; the moments lower that metal by about 40 meV per Y atom), ferromagnetic fcc Co (lower in r²SCAN than its usual form) and ferromagnetic fcc Ni.", "Our list of phases has no other structure of this formula, so none was compared.", "r²SCAN puts the magnetic metals Cr, Fe and Co too low in energy beside many of their compounds, so one that has been made can seem unstable, most of all where that element is among its competing phases. In our tests, the formation energies of CoSb, Co₂P, Zr₂Co, HfCo₂, FeGe, FeSi and Cr₃Si lay about 0.1 to 0.2 eV per atom above measured ones, but those of Pt's alloys with Cr or Fe (CrPt₃, FePt, FePt₃ and Fe₃Pt) lay about as far below.", "r²SCAN can give a metal moments that are too large, or that the real one lacks, and can choose the wrong order."], "structure": {"cell": {"a": 13.293, "b": 3.707, "c": 9.646, "beta": 105.93}, "sites": [["Y", "4i", 0.099, 0, 0.1768], ["Y", "4i", 0.3561, 0, 0.1348], ["Y", "4i", 0.3682, 0, 0.5053], ["Co", "4i", 0.2399, 0, 0.7226], ["Ni", "4i", 0.0384, 0, 0.638]], "relaxed_in": "r²SCAN", "before_relaxation": {"source": "a guess, made by putting other elements into another crystal's structure, and relaxing or resizing it with learned potentials", "space_group": "C2/m", "cell": {"a": 13.252, "b": 3.773, "c": 9.464, "beta": 109.05}, "sites": [["Y", "4i", 0.1089, 0, 0.1839], ["Y", "4i", 0.3612, 0, 0.129], ["Y", "4i", 0.3646, 0, 0.4968], ["Co", "4i", 0.2341, 0, 0.733], ["Ni", "4i", 0.0344, 0, 0.64]]}}, "values": {"formation_energy_eV_per_atom": -0.162, "energy_above_hull_meV_per_atom": 42, "cohesive_energy_eV_per_atom": 4.51, "band_gap_eV": 0.0, "states_at_fermi_level_per_eV_per_atom": 0.77, "unenhanced_sommerfeld_coefficient_mJ_per_K2_per_mol_of_atoms": 1.82, "density_g_per_cm3": 5.58, "volume_Å3_per_atom": 22.86, "magnetic_order": "antiferromagnetic", "kind_of_order_is_decided_in_this_method": true, "net_moment_μB_per_formula_unit": 0.0, "dimensions_of_bonding": 3, "is_polar": false, "nearest_neighbours_Å": {"Co–Ni": 2.58, "Ni–Ni": 2.58, "Y–Co": 2.8, "Y–Ni": 2.8}, "neighbours": {"Y1": "2 Co at 2.80 Å, 1 Ni at 2.88 Å and 10 Y at 3.51 to 3.72 Å", "Y2": "2 Co at 2.81 Å, 2 Ni at 2.92 Å and 10 Y at 3.53 to 3.76 Å", "Y3": "4 Ni (2 at 2.80 and 2 at 2.93 Å), 3 Co (2 at 2.93 and 1 at 3.04 Å) and 8 Y at 3.51 to 3.71 Å", "Co": "1 Ni at 2.58 Å and 7 Y at 2.80 to 3.04 Å", "Ni": "1 Ni at 2.58 Å, 1 Co at 2.58 Å and 7 Y at 2.80 to 2.93 Å"}, "shortest_distances_of_other_pairs_Å": {"Co–Co": 3.71}, "lowest_mixture_of_other_formulas": [{"formula": "YCo", "space_group": "R-3m", "share_of_atoms": 0.4, "formation_energy_eV_per_atom": -0.116, "structure_is_from": "the Materials Project"}, {"formula": "Y3Ni", "space_group": "Pnma", "share_of_atoms": 0.4, "formation_energy_eV_per_atom": -0.206, "structure_is_from": "the Materials Project"}, {"formula": "YNi", "space_group": "Pnma", "share_of_atoms": 0.2, "formation_energy_eV_per_atom": -0.374, "structure_is_from": "the Materials Project"}], "energy_above_that_mixture_meV_per_atom": 42}, "run_times": {"relaxation_and_ground_state": ["The learned potential PET-OMat, first guess at the structure, which DFT may not use (10 atoms): 9 s on 4 vCPUs (AMD EPYC).", "r²SCAN single point, 2 runs (10 atoms): 17 s (225 k-points, light settings) and 23 s (48 k-points, spin-polarised) on 4 vCPUs (AMD EPYC).", "r²SCAN single point, 22 runs (spin-polarised): from 17 s (10 atoms, 240 k-points, light settings) to 5.5 min (40 atoms, 72 k-points, light settings) on 16 vCPUs (AMD EPYC), summing to 25 min.", "r²SCAN relaxation, 3 runs (spin-polarised): from 49 s (20 atoms, 90 k-points, 6 steps) to 2.0 min (10 atoms, 180 k-points, 7 steps) on 16 vCPUs (AMD EPYC), summing to 3.8 min.", "r²SCAN single point with band energies (20 atoms, 225 k-points, bands at 138 k-points, spin-polarised): 1.8 min on 16 vCPUs (AMD EPYC).", "Together these used 8.3 vCPU-hours."]}}